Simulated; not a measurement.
{"material": "amorphous Si₁₇Te₈₃", "nominal_atomic_percent": {"Si": 17.0, "Te": 83.0}, "how_its_cells_were_made": "A learned potential (a NEP) cooled 6 melts of about 100 atoms (starting temperature 1200 K) at 0.7 K/ps, under 0.3 GPa, and another, PET-MAD, annealed them. VASP, in r²SCAN+rVV10 without spin, then relaxed each glass's atoms and volume at 0 K. The melts were cooled under a load, which was chosen to bring six trial glasses near their measured densities. So fast a quench leaves more disorder than a real glass has, and the composition may really crystallise or unmix.", "cell": "Number 2 of 6. One cell's values scatter about the glass's.", "atoms_in_the_cell": {"Si": 17, "Te": 83}, "structure": {"method": "A learned potential's quench, last relaxed in r²SCAN+rVV10 by our DFT code.", "cubic_cell_side_angstrom": 15.393, "positions_angstrom": {"Si": [[0.88, 1.39, 12.93], [8.7, 8.52, 4.13], [4.67, 14.99, 8.38], [14.59, 11.86, 4.13], [4.3, 1.95, 11.34], [3.36, 8.78, 13.9], [2.33, 13.31, 6.08], [12.06, 9.84, 8.41], [6.78, 4.45, 9.88], [11.2, 11.3, 5.01], [12.46, 11.79, 12.11], [7.18, 6.6, 1.17], [13.74, 1.66, 5.76], [10.35, 4.75, 10.37], [12.06, 9.16, 4.69], [7.27, 14.53, 0.37], [14.78, 2.75, 0.61]], "Te": [[3.02, 13.06, 8.51], [5.59, 6.55, 5.14], [6.55, 14.69, 10.06], [9.28, 11.53, 14.73], [0.08, 1.31, 7.57], [1.59, 15.28, 14.82], [3.32, 10.75, 12.33], [8.84, 7.24, 14.76], [14.51, 3.14, 9.42], [6.06, 13.1, 2.09], [13.09, 10.48, 0.03], [12.36, 12.8, 3.39], [7.46, 11.26, 7.67], [12.26, 6.28, 9.66], [1.95, 4.17, 3.64], [5.05, 5.65, 0.11], [5.7, 8.67, 9.66], [5.08, 7.06, 13.12], [5.69, 15.03, 6.09], [13.23, 1.16, 1.83], [10.39, 3.95, 1.61], [9.81, 2.43, 9.55], [14.14, 2.54, 13.57], [2.98, 9.08, 10.17], [6.68, 8.64, 2.6], [9.87, 1.84, 5.09], [1.84, 2.17, 0.98], [3.72, 9.7, 0.86], [14.44, 5.12, 1.47], [10.32, 9.74, 10.27], [12.78, 13.11, 14.24], [2.51, 3.29, 12.5], [13.35, 0.21, 10.14], [11.7, 0.41, 6.55], [14.53, 11.84, 10.67], [2.37, 7.63, 6.43], [8.18, 13.98, 7.38], [14.52, 9.29, 4.27], [0.85, 5.26, 9.0], [15.26, 12.84, 6.38], [11.52, 15.18, 12.22], [11.37, 7.98, 6.81], [4.52, 14.94, 12.11], [8.4, 6.35, 10.31], [6.48, 3.09, 11.98], [1.54, 5.9, 0.5], [4.95, 10.2, 6.36], [15.14, 6.95, 7.08], [13.26, 4.05, 5.08], [7.65, 3.12, 7.9], [0.48, 15.01, 11.18], [6.21, 1.39, 0.24], [10.66, 3.85, 12.68], [4.79, 0.78, 2.65], [2.27, 6.92, 3.73], [0.48, 10.33, 0.51], [10.73, 4.34, 6.09], [8.1, 7.23, 6.24], [8.03, 4.81, 2.77], [1.0, 7.82, 13.86], [14.06, 5.73, 11.66], [9.68, 14.67, 1.32], [4.81, 4.33, 6.69], [8.67, 14.52, 3.88], [9.99, 1.87, 15.3], [12.19, 5.87, 13.73], [4.04, 12.38, 0.22], [11.72, 12.1, 7.34], [4.58, 5.5, 9.24], [15.06, 0.69, 3.84], [3.59, 11.67, 4.54], [10.83, 7.93, 2.88], [3.6, 1.84, 8.9], [4.7, 3.46, 3.44], [11.95, 9.41, 12.7], [6.36, 11.38, 10.26], [7.44, 9.48, 14.0], [14.43, 9.45, 9.19], [8.75, 11.07, 4.44], [0.78, 12.55, 2.31], [2.88, 0.29, 5.36], [7.68, 13.42, 13.55], [10.47, 12.81, 10.93]]}}, "density": {"method": "The volume that VASP's r²SCAN+rVV10 gave after the learned potential's quench.", "known_error": "It was about 4% under the measured density in 32 chalcogenide glasses and films.", "g_per_cm3": 5.04}, "thermal_conductivity": {"method": "Calculated by the harmonic theory of Allen and Feldman, in r²SCAN+rVV10 without spin, by our plane-wave PAW DFT code. That relaxed the cell's atoms again at its volume, to 0.003 eV/Å, and found its force constants by perturbation theory, at 300 eV and Γ. They were interpolated to 4×4×4 wavevectors, with the long-ranged forces of the Born charges. A mode's diffusivity sums its couplings to the others by the heat flux, and we gave that sum's delta function a Gaussian's standard deviation of 0.28 meV, which is four spacings of the lower half of the modes. The modes have Bose–Einstein statistics, and the structure is frozen at every temperature. Anharmonicity, the long free paths of sound waves, any electrons' heat and a film's interfaces are left out.", "known_error": "It usually reads low, and it failed its check on changes. For about 35 chalcogenide glasses and films at room temperature, it gave a median of about 0.75 of the measured value, and 0.6 to 1.15 for eight in ten. Most bulk selenides read about 0.7, as did Ge₂Sb₂Te₅, the best-measured film, while one laboratory's films and two Te-rich glasses mostly read high. It followed the changes among bulk Ge–Ga–Se glasses, but among like tellurides it did worse than assuming none. Other temperatures are unchecked, and many such glasses soften or crystallise below 600 K.", "cautions": ["Some of these results are doubtful; see the notes after them."], "at_300_k_w_per_m_k": 0.112, "along_x_y_and_z_at_300_k_w_per_m_k": [0.112, 0.109, 0.115], "by_temperature_w_per_m_k": {"100 K": 0.105, "150 K": 0.109, "200 K": 0.11, "250 K": 0.111, "300 K": 0.112, "400 K": 0.112, "500 K": 0.113, "600 K": 0.113}, "notes_on_the_results": {"cautions": ["In this cell, some interpolated modes away from Γ are imaginary, and are left out."]}}, "dielectric_response": {"method": "Perturbation theory in r²SCAN+rVV10 by our DFT code, on one shifted k-point, with the ions' part from the harmonic modes at Γ. One soft mode can dominate that part in a cell.", "known_error": "These weren't checked against measurements, and defect levels in a quenched cell's gap can inflate them. In 99 chalcogenide cells the electronic constant was a median 6% above that of a method in VASP, and the static one 9%. In this cell, the program warned that the k-points may be too few for this response.", "electronic_dielectric_constant": 12.3, "static_dielectric_constant": 22.2, "mean_born_charges_e": {"Si": 1.94, "Te": -0.4}}, "run_times": ["r²SCAN+rVV10 relaxation, perturbation theory with a field and Allen–Feldman sums in our DFT code (100 atoms): 3,750 s on 16 vCPUs (Intel Xeon)."]}